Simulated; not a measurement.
{"material": "amorphous SiO₂/largely crystalline HfO₂ with an oxide layer of 75% Ti and 25% Yb", "family": "dipole layers between amorphous silica and largely crystalline hafnia", "design": {"dopant": "Ti", "codopant": "Yb", "share": 25}, "added_cations_1e14_per_cm2": {"Ti": 5.44, "Yb": 1.81}, "method": "Learned potentials made this structure. NEP89 quenched the two films, and PET-MAD relaxed them, and then, with every mass set to 25 u, melted the middle of the stack at 5000 K, held it at 3200 K for 4.5 ps, cooled it to 1400 K in 9 ps and then to 100 K, and relaxed it. r²SCAN in VASP at 420 eV (PAW, Γ point, dipole correction) then relaxed it for up to 12 steps, towards 0.12 eV/Å. Atoms tagged 0 stayed where the potentials put them, and those tagged 2 moved as one body. A threshold shift is the vacuum step of a blank, which is the same stack with a layer of HfO₂, less this stack's. The learned potential is poor for open 4f shells, so it melted Lu in place of Yb, and only the DFT relaxation tells the two apart. There Yb is trivalent, with its 4f electrons held in the core, so their levels are left out of the gap. Our DFT code has no PAW file of Eu, Gd or Yb with 4f in the core, so VASP calculated these cells. The undoped ones are our DFT code's.", "check_against_measurements": "This method missed its check: for six elements, differences between mean shifts were 0.32 V off, where 0.25 was allowed and predicting no change gives 0.44. That supports a large change's direction, and not its size. The other quantities are unchecked. Measured with Ti alone, in other stacks: about +0.25 V for 1 nm of its oxide (Maeng et al., Applied Physics Letters 96, 082905, 2010). No measured shift was compared for Yb.", "limits": "There is no silicon channel, gate metal or fixed charge, and the layer was put at the interface by hand. The potentials have no explicit long-range electrostatics. PET-MAD's energies favour large dipoles more than r²SCAN's do, so it probably exaggerates differences between layers. The slab's free faces can set its gap. The melt's height is fixed by an assumed volume for each oxide, which the added thickness mostly repeats.", "note": "This is one small glass. Its step scatters from glass to glass by 0.6 to 1.2 V, depending on the layer, so only the mean of many is a prediction. A state's shares are of its weight inside VASP's PAW spheres, and another division would give other shares.", "zero_of_the_shifts": "The blank only adds HfO₂ to HfO₂, which should shift nothing, yet its vacuum step lies 0.26 ± 0.05 V from that of the stack with no layer, for an unknown cause. So the zero of these shifts is unsure by about that much, and those from the blank were mostly more negative than the measured ones. This layer's mean shift is negative from the blank and positive from the stack with no layer, so the calculation doesn't show which way it moves a threshold.", "threshold_shift_of_all_cells_V": {"mean": -0.087, "standard_error": 0.07, "cells": 126, "mean_from_the_stack_with_no_layer": 0.182}, "r2SCAN": {"vacuum_step_hafnia_less_silica_eV": -1.482, "slab_gap_eV": 3.316, "highest_filled_state_shares": {"O": 0.93, "Si": 0.01, "Hf": 0.02, "Ti": 0.03, "Yb": 0.01}, "lowest_empty_state_shares": {"O": 0.08, "Si": 0.01, "Hf": 0.01, "Ti": 0.89, "Yb": 0.01}, "threshold_shift_V": 0.714, "largest_force_left_eV_per_angstrom": 0.092, "dopants": {"Ti": {"effective_coordination_number": 4.26, "oxygen_bond_angstrom": 1.866, "share_of_its_oxygens_on_Si": 0.48, "share_of_its_oxygens_on_Hf": 0.44}, "Yb": {"effective_coordination_number": 5.89, "oxygen_bond_angstrom": 2.23, "share_of_its_oxygens_on_Si": 0.33, "share_of_its_oxygens_on_Hf": 0.67}}, "Si_O_Si_bridges": 40, "oxygens_on_one_Si": 16, "O_O_bonds": 0}, "structure_from_the_learned_potentials": {"cell_angstrom": [10.5, 10.5, 29.0], "elements": "O Si Si O O Si Si O O Si O O O O O O Si Si O O O O O Si O O O O O Si O O Si Si Si O O O O O Si O Si O O Si O Si O O O O O O Si Si Si O Si O Si O O O O O Si Si Si O O O O O Hf O O O O O Hf O Hf O Hf O O O O Hf O O O O O Hf O Hf Hf O Hf O O Hf Hf O O O O Hf O O Hf O O Hf Hf O Hf Hf O Hf Hf O O O Hf O O O O Hf O Hf O O Hf Hf O O O O O O Ti Ti O O Ti O O Yb O Yb O Ti O O O Ti O O O O Ti O O", "tags": "10001001011011011111001100001111101001110010110010011001110010110010011122221221212122121122222112222121121211221221121211111121211221122211111111111111111111111111111", "positions_angstrom": [[0.62, 3.157, 10.762], [0.858, 0.258, 6.675], [0.683, 7.931, 6.328], [0.767, 7.976, 7.958], [3.483, 3.309, 17.919], [5.648, 7.048, 6.582], [1.409, 3.101, 6.74], [4.823, 4.957, 12.95], [6.904, 7.275, 5.53], [4.162, 0.842, 14.484], [10.092, 1.411, 12.531], [8.52, 2.298, 8.203], [5.443, 1.705, 13.986], [5.105, 0.246, 11.511], [2.857, 6.079, 8.047], [3.334, 8.831, 12.277], [4.888, 4.967, 14.6], [6.591, 2.369, 14.939], [8.01, 7.947, 10.716], [2.078, 9.187, 10.224], [10.346, 3.455, 6.482], [1.143, 9.414, 5.793], [9.762, 3.845, 12.984], [8.878, 9.217, 11.183], [4.306, 6.373, 5.926], [8.108, 4.556, 6.981], [7.948, 8.412, 7.614], [8.141, 2.042, 5.73], [7.883, 10.498, 11.137], [7.645, 2.626, 9.537], [9.466, 6.077, 11.835], [2.167, 6.697, 10.633], [5.4, 6.014, 11.819], [8.178, 8.204, 5.994], [6.401, 0.205, 10.557], [1.36, 10.481, 8.198], [1.685, 6.778, 5.8], [2.71, 1.58, 10.466], [6.127, 9.48, 9.535], [5.378, 6.498, 15.052], [8.206, 0.493, 6.283], [6.148, 6.028, 7.73], [9.641, 5.422, 13.344], [6.993, 0.261, 7.378], [3.093, 0.911, 13.235], [2.118, 8.082, 11.47], [1.627, 2.932, 8.327], [8.802, 3.104, 6.806], [10.078, 9.344, 10.036], [5.395, 8.51, 7.311], [6.852, 3.969, 9.232], [8.566, 2.813, 10.83], [4.609, 6.075, 10.372], [9.749, 0.4, 6.798], [2.838, 5.842, 6.453], [1.966, 2.922, 9.911], [8.234, 6.362, 10.835], [6.926, 5.648, 11.458], [6.639, 9.308, 8.047], [1.596, 1.596, 6.107], [9.89, 2.796, 11.749], [2.412, 4.269, 6.168], [5.364, 7.442, 12.58], [6.442, 1.597, 9.781], [9.667, 7.594, 5.804], [8.064, 9.692, 5.288], [3.15, 5.776, 9.692], [0.899, 9.18, 9.049], [7.376, 5.182, 8.299], [8.448, 5.917, 9.275], [0.538, 5.906, 14.021], [2.903, 4.231, 10.049], [4.662, 6.515, 21.9], [4.332, 8.264, 23.711], [3.183, 10.015, 23.285], [7.14, 4.765, 23.665], [5.977, 3.264, 18.247], [9.585, 8.268, 23.708], [7.183, 10.018, 21.705], [0.328, 10.351, 14.415], [0.519, 1.265, 22.178], [0.849, 9.995, 18.106], [5.776, 4.764, 22.186], [8.673, 8.184, 19.77], [3.186, 3.015, 23.282], [1.888, 4.77, 23.661], [7.598, 8.912, 15.523], [7.189, 6.509, 21.703], [3.719, 9.819, 18.01], [7.467, 9.995, 19.643], [4.659, 3.015, 21.892], [4.658, 10.018, 21.9], [9.91, 6.519, 21.895], [1.887, 1.265, 23.651], [9.584, 4.77, 23.711], [2.293, 10.004, 19.536], [9.267, 0.883, 16.239], [8.439, 6.515, 23.288], [5.774, 1.267, 22.19], [9.582, 1.261, 23.707], [8.437, 3.016, 23.293], [8.805, 9.821, 17.992], [1.934, 3.019, 21.699], [2.192, 2.878, 19.592], [1.375, 6.518, 15.692], [7.189, 3.016, 21.707], [3.351, 1.266, 19.642], [9.91, 3.019, 21.903], [0.786, 2.483, 15.012], [10.048, 1.169, 18.189], [9.903, 10.015, 21.89], [7.143, 8.265, 23.657], [10.073, 4.669, 18.205], [1.934, 10.012, 21.698], [1.938, 6.515, 21.698], [7.464, 2.988, 19.551], [7.546, 6.524, 19.544], [4.328, 1.27, 23.711], [4.875, 8.226, 18.443], [3.186, 6.514, 23.286], [0.815, 4.766, 19.81], [2.237, 3.161, 16.16], [2.303, 6.512, 19.598], [6.306, 9.888, 17.937], [8.962, 3.036, 18.008], [10.475, 7.951, 15.789], [0.524, 4.769, 22.184], [0.825, 8.189, 20.02], [1.89, 8.267, 23.655], [8.074, 2.207, 14.378], [1.292, 6.933, 17.873], [8.437, 10.014, 23.287], [7.14, 1.269, 23.666], [10.212, 8.237, 18.275], [6.073, 8.299, 20.061], [4.33, 4.761, 23.706], [0.523, 8.269, 22.18], [5.772, 8.266, 22.186], [8.547, 4.778, 19.743], [6.124, 1.202, 19.982], [5.99, 4.965, 20.05], [8.615, 1.214, 19.663], [9.098, 9.027, 12.778], [6.483, 1.388, 16.29], [7.687, 10.356, 16.497], [9.908, 1.543, 14.404], [0.797, 1.276, 20.046], [0.962, 8.141, 12.549], [3.328, 0.252, 11.589], [3.552, 1.521, 15.845], [9.067, 6.425, 17.793], [7.43, 6.824, 15.849], [1.057, 2.575, 17.877], [4.859, 1.28, 17.965], [6.449, 6.867, 17.865], [4.338, 8.098, 13.971], [4.599, 9.764, 14.67], [2.878, 7.484, 14.778], [8.482, 5.832, 14.378], [4.681, 4.662, 18.718], [0.91, 4.752, 16.605], [6.045, 3.923, 15.172], [3.353, 4.659, 20.006], [3.935, 6.337, 18.199], [10.434, 8.748, 13.964], [3.386, 8.211, 19.89], [3.421, 4.582, 15.245]]}, "structure_after_r2SCAN": {"cell_angstrom": [10.5, 10.5, 29.0], "elements": "O Si Si O O Si Si O O Si O O O O O O Si Si O O O O O Si O O O O O Si O O Si Si Si O O O O O Si O Si O O Si O Si O O O O O O Si Si Si O Si O Si O O O O O Si Si Si O O O O O Hf O O O O O Hf O Hf O Hf O O O O Hf O O O O O Hf O Hf Hf O Hf O O Hf Hf O O O O Hf O O Hf O O Hf Hf O Hf Hf O Hf Hf O O O Hf O O O O Hf O Hf O O Hf Hf O O O O O O Ti Ti O O Ti O O Yb O Yb O Ti O O O Ti O O O O Ti O O", "tags": "10001001011011011111001100001111101001110010110010011001110010110010011122221221212122121122222112222121121211221221121211111121211221122211111111111111111111111111111", "positions_angstrom": [[0.781, 3.151, 10.718], [0.858, 0.258, 6.675], [0.683, 7.931, 6.328], [0.767, 7.976, 7.958], [3.766, 3.125, 17.608], [5.648, 7.048, 6.582], [1.409, 3.101, 6.74], [4.956, 4.9, 12.75], [6.904, 7.275, 5.53], [4.373, 0.748, 14.237], [10.266, 1.257, 12.286], [8.52, 2.298, 8.203], [5.61, 1.658, 13.698], [5.139, 0.154, 11.483], [2.857, 6.079, 8.047], [3.437, 8.718, 12.188], [5.104, 4.881, 14.389], [6.799, 2.256, 14.649], [8.152, 7.888, 10.741], [2.122, 9.096, 10.175], [10.346, 3.455, 6.482], [1.143, 9.414, 5.793], [9.972, 3.694, 12.898], [8.944, 9.212, 11.191], [4.306, 6.373, 5.926], [8.108, 4.556, 6.981], [7.948, 8.412, 7.614], [8.141, 2.042, 5.73], [7.919, 10.462, 11.167], [7.669, 2.634, 9.541], [9.699, 5.918, 11.631], [2.326, 6.575, 10.63], [5.576, 5.949, 11.646], [8.178, 8.204, 5.994], [6.455, 0.176, 10.567], [1.36, 10.481, 8.198], [1.685, 6.778, 5.8], [2.81, 1.5, 10.343], [6.194, 9.449, 9.55], [5.635, 6.392, 14.827], [8.206, 0.493, 6.283], [6.148, 6.028, 7.73], [9.928, 5.293, 13.14], [6.993, 0.261, 7.378], [3.184, 0.818, 13.105], [2.216, 7.974, 11.406], [1.627, 2.932, 8.327], [8.802, 3.104, 6.806], [10.115, 9.386, 10.038], [5.395, 8.51, 7.311], [6.852, 3.969, 9.232], [8.671, 2.814, 10.772], [4.773, 6.024, 10.218], [9.749, 0.4, 6.798], [2.838, 5.842, 6.453], [2.1, 2.882, 9.855], [8.402, 6.306, 10.76], [7.113, 5.558, 11.387], [6.639, 9.308, 8.047], [1.596, 1.596, 6.107], [10.033, 2.702, 11.62], [2.412, 4.269, 6.168], [5.572, 7.405, 12.355], [6.491, 1.588, 9.829], [9.667, 7.594, 5.804], [8.064, 9.692, 5.288], [3.28, 5.704, 9.628], [0.899, 9.18, 9.049], [7.376, 5.182, 8.299], [8.515, 5.914, 9.185], [0.843, 5.746, 13.784], [3.103, 4.143, 9.964], [5.019, 6.294, 21.528], [4.689, 8.044, 23.338], [3.54, 9.794, 22.912], [7.498, 4.544, 23.292], [6.274, 3.04, 17.916], [9.942, 8.047, 23.336], [7.54, 9.798, 21.333], [0.621, 10.266, 14.232], [0.876, 1.044, 21.806], [1.146, 9.799, 17.777], [6.133, 4.543, 21.814], [8.996, 7.979, 19.407], [3.543, 2.794, 22.91], [2.245, 4.55, 23.288], [7.925, 8.724, 15.224], [7.546, 6.288, 21.331], [4.028, 9.59, 17.671], [7.788, 9.775, 19.288], [5.016, 2.794, 21.519], [5.015, 9.797, 21.528], [10.268, 6.298, 21.523], [2.244, 1.044, 23.278], [9.941, 4.55, 23.339], [2.61, 9.781, 19.176], [9.507, 0.752, 15.95], [8.796, 6.294, 22.916], [6.131, 1.046, 21.817], [9.939, 1.04, 23.334], [8.795, 2.795, 22.921], [9.117, 9.633, 17.651], [2.291, 2.798, 21.326], [2.51, 2.674, 19.251], [1.675, 6.343, 15.444], [7.546, 2.795, 21.334], [3.646, 1.051, 19.273], [10.267, 2.798, 21.53], [1.059, 2.356, 14.742], [10.35, 0.959, 17.878], [10.261, 9.794, 21.518], [7.5, 8.044, 23.284], [10.364, 4.43, 17.911], [2.291, 9.791, 21.325], [2.295, 6.294, 21.326], [7.773, 2.768, 19.203], [7.89, 6.304, 19.21], [4.685, 1.049, 23.338], [5.181, 8.008, 18.124], [3.543, 6.293, 22.914], [1.153, 4.553, 19.473], [2.488, 3.021, 15.896], [2.636, 6.306, 19.255], [6.607, 9.681, 17.596], [9.246, 2.817, 17.686], [10.745, 7.785, 15.628], [0.882, 4.548, 21.811], [1.166, 7.983, 19.668], [2.248, 8.046, 23.283], [8.28, 2.088, 14.092], [1.625, 6.752, 17.556], [8.794, 9.794, 22.914], [7.497, 1.048, 23.293], [10.524, 8.04, 17.924], [6.41, 8.088, 19.71], [4.688, 4.54, 23.333], [0.88, 8.048, 21.808], [6.129, 8.046, 21.814], [8.875, 4.549, 19.423], [6.45, 0.984, 19.626], [6.345, 4.739, 19.701], [8.927, 0.994, 19.327], [9.193, 9.034, 12.774], [6.714, 1.215, 15.958], [7.94, 10.192, 16.184], [10.141, 1.435, 14.167], [1.117, 1.071, 19.693], [1.022, 8.023, 12.437], [3.36, 0.147, 11.456], [3.811, 1.396, 15.625], [9.376, 6.199, 17.498], [7.692, 6.663, 15.6], [1.325, 2.407, 17.567], [5.138, 1.065, 17.638], [6.752, 6.652, 17.572], [4.569, 8.025, 13.76], [4.866, 9.697, 14.435], [3.139, 7.377, 14.607], [8.775, 5.745, 14.15], [4.999, 4.445, 18.385], [1.181, 4.586, 16.327], [6.271, 3.819, 14.916], [3.687, 4.453, 19.69], [4.249, 6.132, 17.875], [10.577, 8.67, 13.882], [3.717, 7.998, 19.549], [3.642, 4.504, 15.042]]}, "run_times": ["melt and quench of 2 cells with the learned potential PET-MAD, 64 runs (167 atoms): 2,597 to 5,814 s each on 4 vCPUs (AMD EPYC, Intel Xeon).", "r²SCAN relaxation in VASP, 128 runs (167 atoms): 1,083 to 16,173 s each on 16 vCPUs (AMD EPYC, Intel Xeon).", "HSE06 single point in VASP, 4 runs (167 atoms): 1,856 to 2,210 s each on 16 vCPUs (AMD EPYC, Intel Xeon)."]}